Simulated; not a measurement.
{"formula": "La3In5O12", "space_group": "Ia-3d", "property": "band gap under pressure", "method": {"name": "r²SCAN, from cells of slightly less and more volume with the shape and atoms relaxed, at 0 K", "program": "dft", "known_error": "In our tests of r²SCAN on nine mostly stiff crystals without moments, the gap's dE/d ln V was on average 1.0 eV from the measured one and its dE/dP 7 meV per GPa, though a soft crystal's error per GPa can be many times that."}, "notes": ["The remaining notes are on the crystal's structure and ground state.", "The gap in r²SCAN is typically 20 to 30% too narrow, by our tests."], "values": {"gap_slope_with_pressure_meV_per_GPa": 25.8, "gap_slope_with_log_volume_eV": -3.4, "least_direct_gap_slope_with_log_volume_eV": -3.4, "hydrostatic_bulk_modulus_GPa": 132}, "structure": {"cell": {"a": 13.368}, "sites": [["La", "24c", 0.125, 0, 0.25], ["In", "16a", 0, 0, 0], ["In", "24d", 0.375, 0, 0.25], ["O", "96h", 0.0242, 0.0587, 0.6503]], "relaxed_in": "r²SCAN", "starting_structure": "a calculated one from the Alexandria database"}, "ground_state": {"method": "r²SCAN", "program": "dft", "energy_above_hull_meV_per_atom": 46, "band_gap_eV": 2.73, "magnetic_order": "none"}, "notes_on_the_results": {"notes": ["With 2% less and more volume (steps of 0.02 in ln V), and the shape and atoms relaxed, the pressure changes by +2.77 and −2.49 GPa, which is a bulk modulus of 132 GPa.", "The r²SCAN gap changes by +68 meV when squeezed and by −68 meV when stretched, so dE/d ln V is −3.40 eV and dE/dP is 25.8 meV per GPa.", "The gap stays direct, so the least direct gap has nearly the same slope."]}, "run_times": {"this_property": ["r²SCAN relaxation in a fixed cell, 3 runs (80 atoms, 32 k-points): from 25 s (1 step) to 45 s (4 steps) on 16 vCPUs (AMD EPYC), summing to 1.9 min.", "r²SCAN single point with band energies, 3 runs (80 atoms, 2×2×2 k-mesh, bands at 16 k-points): 31 to 36 s each on 16 vCPUs (AMD EPYC), summing to 99 s.", "Together these used 56 vCPU-minutes."]}}